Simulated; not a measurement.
{"formula": "BaP2O6", "space_group": "P2_1/c", "property": "pair of antisites", "of": {"defect": "O and P on each other's sites", "charge": 0}, "method": {"name": "r²SCAN supercell, relaxed in a fixed cell", "program": "dft", "known_error": "It wasn't checked against measurement; in our tests larger cells changed it by up to 0.52 eV, and may change it by more where the two atoms aren't neighbours or leave their sites."}, "notes": ["Only the neutral defect was calculated, though in a crystal with a gap a charged one may cost less.", "An element's sites are numbered in the order in which the structure lists them.", "The remaining notes are on the crystal's structure and ground state.", "The gap in r²SCAN is typically 20 to 30% too narrow, by our tests."], "caution": "Some of these results are doubtful; see the notes after them.", "values": {"energy_to_exchange_two_nearby_atoms_eV": null}, "structure": {"cell": {"a": 7.539, "b": 6.932, "c": 11.783, "beta": 124.72}, "sites": [["Ba", "4e", 0.1805, 0.0967, 0.3236], ["P", "4e", 0.2069, 0.7045, 0.5781], ["P", "4e", 0.4565, 0.6068, 0.3363], ["O", "4e", 0.0648, 0.6836, 0.6281], ["O", "4e", 0.1134, 0.7255, 0.9357], ["O", "4e", 0.2901, 0.0302, 0.8174], ["O", "4e", 0.3171, 0.0029, 0.1021], ["O", "4e", 0.4069, 0.6591, 0.1849], ["O", "4e", 0.4985, 0.7087, 0.9128]], "relaxed_in": "r²SCAN", "starting_structure": "a measured one from the Crystallography Open Database"}, "ground_state": {"method": "r²SCAN", "program": "dft", "energy_above_hull_meV_per_atom": 0, "magnetic_order": "none"}, "notes_on_the_results": {"notes": ["Those differ slightly, which adds to the error of any difference between the runs, and can by itself fail a check.", "Its energy isn't settled. A pair that lies 2.51 eV above the cheapest fails a check. With both atoms back on their own sites, the supercell doesn't return to the crystal's state, but stays 6.17 eV above it. In a supercell of 72 atoms that repeats every 10.2 Å, the calculation gave 7.97 eV for the exchange of O4–P1 (1.60 Å). A lone swap's energy in this crystal may be very different, so nothing here counts as a value. O3–P2 (1.49 Å), O2–P1 (1.48 Å), O6–P2 (1.49 Å), O4–P2 (1.60 Å), O1–P1 (1.49 Å), O5–P2 (1.64 Å) and O3–P2 (3.42 Å) don't count, since on relaxing one of the two atoms goes back to its own site. But the exchange of O3–P2 (1.49 Å) then leaves another defect, with an atom of O 1.1 Å from the nearest O site. That takes only about 6.0 eV, on the relaxation's k-points and with no further check, so the crystal may disorder more easily than its swap suggests."]}, "run_times": {"this_property": ["The learned potential PET-OMat, relaxations of a supercell with an antisite pair, 2 runs (72 atoms): 5.2 min (17 defect positions) and 6.4 min (12 defect positions) on 16 vCPUs (AMD EPYC).", "r²SCAN relaxation in a fixed cell, 25 runs (72 atoms, 9 k-points): from 42 s (8 steps) to 2.1 min (spin-polarised, 11 steps) on 16 vCPUs (AMD EPYC), summing to 35 min.", "r²SCAN single point, 35 runs: from 11 s (36 atoms, 32 k-points) to 94 s (72 atoms, 9 k-points, spin-polarised) on 16 vCPUs (AMD EPYC), summing to 23 min.", "r²SCAN single point (36 atoms, 18 k-points): 21 s on 4 vCPUs (AMD EPYC).", "r²SCAN single point, 5 runs (72 atoms, 9 k-points, spin-polarised): 86 s to 9.0 min each on 16 vCPUs (AMD EPYC), summing to 15 min.", "Together these used 23 vCPU-hours.", "Its runs, timed or not, include those on the perfect crystal."]}}